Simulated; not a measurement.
{"formula": "K4CuGe2O7", "space_group": "P-1", "property": "refractive index and optical absorption", "method": {"name": "r²SCAN by independent particles, moved to HSE06's gap, without excitons, local fields, phonons or spin–orbit coupling", "program": "dft", "known_error": "We have no test on magnets, and in our tests on 54 other crystals with direct gaps over 1.2 eV, it missed the refractive index measured below the gap by 3% on average."}, "notes": ["The onsets share the error of HSE06's gap. In our tests on nine magnetic oxides of copper, HSE06's gap was always wider than the measured one, by 1.4 eV on average.", "The remaining notes are on the crystal's structure and ground state.", "r²SCAN can choose the wrong magnetic order, or give one to a crystal that really has none."], "caution": "Some of these results are doubtful; see the notes after them.", "structure": {"cell": {"a": 6.122, "b": 6.951, "c": 6.982, "alpha": 114.36, "beta": 98.27, "gamma": 105.91}, "sites": [["K", "2i", 0.193, 0.4262, 0.7809], ["K", "2i", 0.4415, 0.95, 0.7226], ["Cu", "1a", 0, 0, 0], ["Ge", "2i", 0.2669, 0.431, 0.2697], ["O", "1h", 0.5, 0.5, 0.5], ["O", "2i", 0.0051, 0.7461, 0.7349], ["O", "2i", 0.2776, 0.6766, 0.2625], ["O", "2i", 0.3065, 0.2209, 0.0392]], "relaxed_in": "r²SCAN", "starting_structure": "a calculated one from the Open Quantum Materials Database"}, "values": {"refractive_index_at_long_wavelengths": 1.59, "electronic_permittivity": 2.53, "refractive_index_at_589_nm": 1.61, "refractive_index_at_589_nm_by_polarisation": {"at 29° from c": 1.57, "at 20° from a": 1.59, "at 42° from b": 1.67}, "birefringence_at_long_wavelengths": 0.086, "birefringence_at_589_nm": 0.096, "abbe_number": 43, "onset_of_direct_absorption_at_1_per_μm_eV": 3.95, "onset_above_band_gap_eV": 0.01, "onset_of_direct_absorption_at_10_per_μm_eV": 5.4, "direct_absorption_at_589_nm_per_μm": 0, "efficiency_of_an_ideal_solar_cell_0.5_μm_thick_by_direct_absorption_percent": 0.0}, "ground_state": {"method": "r²SCAN", "program": "dft", "energy_above_hull_meV_per_atom": 38, "magnetic_order": "antiferromagnetic"}, "notes_on_the_results": {"notes": ["Every transition is moved up by 2.17 eV, which makes the least direct gap 3.95 eV, as in HSE06. That is also its band gap.", "The transition across r²SCAN's least direct gap is weak: its Kane energy 2|p|²/m is 0.02 eV, as a mean over polarisations. No transition at that point up to 3.0 eV higher has a mean Kane energy of 1 eV.", "Some polarisation reaches 1 per μm at 3.95 eV, but from 4.04 to 5.11 eV none does, and only at 5.37 eV do they all. The first polarisation lies at 57° from b and the last at 43° from c, 39° apart. In between, the strongest absorption falls back to 0.00 per μm, at 4.16 eV.", "Up to 11 eV, the mean ε₂, smoothed by 0.1 eV, has peaks of 1.4 at 5.8 eV, 1.8 at 9.0 eV and 1.8 at 10.3 eV.", "The shift exceeds the gap that it corrects, so the strength of the absorption near the edge is uncertain. Where that absorption is strong, the index is uncertain too, even at long wavelengths. In a magnet one shift for all transitions is crude, and those within an ion's own shell, which colour many such crystals, are missing.", "A weaker band lies below the main absorption, and the onset at 1 per μm may be either's.", "The remaining notes are on the crystal's structure and ground state.", "Without a U, the gap in r²SCAN of a compound with moments on an open d shell can be several times too narrow."]}, "run_times": {"this_property": ["HSE06 single point with band energies (28 atoms, 18 k-points, bands at 8 k-points, spin-polarised): 2.4 min on 16 vCPUs (Intel Xeon).", "r²SCAN single point with independent-particle optics (28 atoms, 90 k-points, 224 bands, k·p interpolation between the k-points, spin-polarised): 3.5 min on 16 vCPUs (Intel Xeon).", "r²SCAN single point with independent-particle optics (28 atoms, 90 k-points, 1 k-point for the optics, 43 empty bands, spin-polarised): 3.2 min on 16 vCPUs (Intel Xeon).", "Together these used 2.4 vCPU-hours."]}}